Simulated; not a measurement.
{"material": "amorphous SiO₂/largely crystalline HfO₂ with an oxide layer of 50% Sr and 50% Zr, at 10.9×10¹⁴ cations/cm²", "family": "thinner and thicker dipole layers between amorphous silica and largely crystalline hafnia", "design": {"dopant": "Zr", "codopant": "Sr", "share": 50, "cations": 12}, "added_cations_1e14_per_cm2": {"Sr": 5.44, "Zr": 5.44}, "method": "Learned potentials made this structure. NEP89 quenched the two films, and PET-MAD relaxed them, and then, with every mass set to 25 u, melted the middle of the stack at 5000 K, held it at 3200 K for 4.5 ps, cooled it to 1400 K in 9 ps and then to 100 K, and relaxed it. r²SCAN at 500 eV (PAW, Γ point, dipole correction) then relaxed it for up to 12 steps, towards 0.12 eV/Å. Atoms tagged 0 stayed where the potentials put them, and those tagged 2 moved as one body. The undoped stacks' and crystalline oxides' values were calculated beforehand in the DFT code, with the same PAW files. A threshold shift is the vacuum step of a blank, which is the same stack with a layer of HfO₂, less this stack's. The blank's layer has as many cations as this one. What HSE06 adds to the blank is taken from a blank with eight. No cell was tested for whether bonds still join the silica to the hafnia.", "check_against_measurements": "At this dose the method failed its check. With La, Al and Y, mean shifts from the blank were 0.37 V off, where predicting no shift gives 0.29, though the three came out in the measured order. From the stack with no layer, which wasn't the check's zero, they were 0.20 V off. The measured values were interpolated or scaled from other doses, and the other elements and quantities are unchecked at this one. Measured with Sr alone, in other stacks: the most negative of five caps of unknown dose (Kirsch et al., Applied Physics Letters, 2008), whose shifts were 0.25 to 0.6 V in size (Sivasubramani et al., VLSI Symposium 2007). No measured shift was compared for Zr.", "limits": "There is no silicon channel, gate metal or fixed charge, and the layer was put at the interface by hand. The potentials have no explicit long-range electrostatics. PET-MAD's energies favour large dipoles more than r²SCAN's do, so it probably exaggerates differences between layers. The slab's free faces can set its gap. The melt's height is fixed by an assumed volume for each oxide, which the added thickness mostly repeats.", "note": "This is one small glass. Its step scatters from glass to glass by 0.6 to 1.2 V, depending on the layer, so only the mean of many is a prediction. A state's shares are as the DFT code divides it among the atoms, and another division would give other shares.", "zero_of_the_shifts": "The blank only adds HfO₂ to HfO₂, which should shift nothing, yet its vacuum step lies 0.41 ± 0.05 V from that of the stack with no layer, for an unknown cause. So the zero of these shifts is unsure by about that much, and those from the blank were mostly more negative than the measured ones.", "threshold_shift_of_all_cells_V": {"mean": -0.906, "standard_error": 0.074, "cells": 127, "mean_from_the_stack_with_no_layer": -0.501}, "r2SCAN": {"vacuum_step_hafnia_less_silica_eV": -2.07, "slab_gap_eV": 2.96, "highest_filled_state_shares": {"O": 0.93, "Si": 0.04, "Hf": 0.0, "Sr": 0.03, "Zr": 0.0}, "lowest_empty_state_shares": {"O": 0.42, "Si": 0.0, "Hf": 0.57, "Sr": 0.0, "Zr": 0.02}, "threshold_shift_V": 0.356, "largest_force_left_eV_per_angstrom": 0.083, "dopants": {"Sr": {"effective_coordination_number": 4.91, "oxygen_bond_angstrom": 2.511, "share_of_its_oxygens_on_Si": 0.54, "share_of_its_oxygens_on_Hf": 0.35}, "Zr": {"effective_coordination_number": 4.82, "oxygen_bond_angstrom": 2.071, "share_of_its_oxygens_on_Si": 0.4, "share_of_its_oxygens_on_Hf": 0.4}}, "Si_O_Si_bridges": 40, "oxygens_on_one_Si": 16, "O_O_bonds": 0}, "structure_from_the_learned_potentials": {"cell_angstrom": [10.5, 10.5, 30.0], "elements": "O Si Si O O Si Si O O Si O O O O O O Si Si O O O O O Si O O O O O Si O O Si Si Si O O O O O Si O Si O O Si O Si O O O O O O Si Si Si O Si O Si O O O O O Si Si Si O O O O O O O Hf O O Hf Hf O Hf O Hf O O Hf O O O Hf O O Hf O Hf O O Hf O O O O Hf O O O Hf Hf O O O Hf O Hf O Hf O O O Hf O Hf O Hf O O O Hf O O Hf O O Hf O Hf O O O Hf O O O Sr O O O Sr Sr O Sr Zr O Zr O Zr O Sr O Zr O O O O Sr O Zr Zr O O O O", "tags": "011101101001001000001100111100000101100011010011010001100011010011011000122121121211212112122221111211222212211222212111211221121211122122112122111111111111111111111111111111", "positions_angstrom": [[3.617, 1.126, 7.26], [1.448, 1.271, 10.732], [7.657, 0.592, 12.267], [0.534, 10.451, 10.307], [2.63, 7.328, 5.433], [7.097, 5.952, 11.55], [4.805, 2.23, 15.769], [6.095, 4.151, 5.67], [7.322, 7.06, 12.609], [1.507, 3.139, 6.056], [9.418, 0.23, 5.887], [2.187, 8.265, 10.006], [2.141, 4.634, 5.817], [0.182, 6.115, 5.879], [6.48, 4.547, 12.197], [10.441, 2.784, 5.723], [6.279, 2.517, 5.86], [1.749, 6.162, 6.209], [7.219, 9.412, 6.738], [8.988, 1.961, 7.81], [2.683, 1.546, 9.677], [7.605, 2.233, 11.959], [2.459, 2.173, 5.159], [8.832, 9.543, 6.839], [4.841, 2.511, 12.2], [4.607, 8.247, 10.962], [9.522, 8.214, 10.339], [2.643, 6.724, 12.083], [9.32, 8.074, 6.443], [2.61, 7.685, 8.528], [4.846, 8.746, 6.2], [6.202, 2.205, 7.459], [6.778, 5.261, 6.66], [0.499, 7.434, 14.88], [9.443, 6.507, 6.815], [2.234, 1.13, 12.177], [8.441, 0.004, 10.932], [1.699, 2.822, 7.651], [9.465, 6.393, 8.446], [7.808, 2.2, 5.408], [1.167, 5.981, 12.285], [6.013, 6.186, 10.358], [3.26, 8.761, 5.976], [0.446, 6.021, 10.804], [5.09, 1.649, 5.144], [9.194, 1.832, 6.185], [6.434, 2.23, 15.563], [3.057, 8.17, 11.417], [9.324, 9.931, 8.338], [8.474, 5.635, 10.684], [3.969, 6.852, 8.842], [2.619, 8.9, 7.454], [6.53, 4.688, 8.16], [1.562, 4.568, 12.894], [6.22, 3.03, 11.634], [3.077, 2.262, 8.287], [6.088, 8.315, 7.106], [6.265, 6.781, 6.616], [9.627, 6.638, 10.064], [8.58, 0.571, 13.618], [3.602, 1.123, 5.629], [4.354, 1.314, 17.059], [8.343, 5.433, 6.316], [1.749, 6.509, 7.816], [6.282, 2.985, 10.003], [9.462, 9.054, 20.269], [5.746, 3.326, 8.537], [9.577, 9.808, 9.949], [5.194, 7.391, 9.742], [5.972, 8.356, 8.739], [3.092, 10.142, 5.126], [4.138, 3.494, 8.387], [8.408, 4.565, 18.744], [0.235, 7.879, 22.85], [0.284, 9.63, 24.805], [1.482, 6.141, 21.306], [1.65, 9.628, 23.33], [9.359, 2.009, 20.552], [3.997, 3.181, 20.47], [6.899, 2.622, 23.349], [0.605, 7.838, 20.53], [5.487, 0.876, 22.86], [9.221, 4.366, 20.556], [1.712, 2.562, 21.294], [9.49, 4.372, 24.441], [0.225, 5.097, 17.159], [8.342, 9.626, 24.87], [7.726, 7.801, 20.397], [3.381, 8.159, 16.967], [8.01, 4.371, 23.062], [7.519, 5.485, 16.378], [6.898, 6.122, 23.348], [3.085, 9.626, 24.865], [8.344, 6.126, 24.87], [1.649, 2.627, 23.328], [7.15, 9.623, 21.276], [4.203, 7.747, 20.833], [3.814, 2.147, 14.506], [1.934, 2.682, 17.535], [6.902, 9.624, 23.344], [3.985, 9.619, 21.324], [0.428, 4.101, 19.714], [5.528, 2.622, 24.821], [5.483, 4.371, 22.862], [1.648, 6.128, 23.33], [2.765, 7.879, 23.046], [9.425, 6.431, 20.57], [8.013, 7.874, 23.057], [9.489, 7.874, 24.44], [5.656, 4.438, 20.684], [6.955, 5.967, 21.188], [5.484, 7.867, 22.862], [8.343, 2.621, 24.874], [9.491, 0.875, 24.439], [5.529, 6.12, 24.821], [4.04, 0.995, 20.969], [0.233, 4.377, 22.849], [7.534, 0.937, 20.45], [1.316, 9.674, 21.214], [2.575, 7.694, 19.596], [0.286, 2.628, 24.806], [6.904, 3.772, 17.123], [6.965, 2.881, 21.209], [4.232, 4.376, 24.443], [5.528, 9.624, 24.812], [2.304, 4.482, 20.572], [4.092, 5.705, 20.995], [2.767, 0.876, 23.044], [0.34, 7.65, 18.328], [4.232, 7.875, 24.443], [7.854, 0.157, 18.659], [1.217, 8.89, 14.845], [0.686, 0.981, 20.515], [2.763, 4.38, 23.046], [0.285, 6.126, 24.807], [9.416, 9.533, 18.185], [0.238, 0.882, 22.848], [4.233, 0.874, 24.441], [0.092, 2.245, 15.658], [5.738, 3.884, 18.75], [8.015, 0.874, 23.054], [3.717, 2.854, 18.32], [3.086, 2.627, 24.857], [3.086, 6.129, 24.862], [2.811, 1.104, 19.439], [1.716, 0.405, 16.431], [6.999, 9.85, 15.964], [2.853, 4.94, 18.643], [0.29, 6.855, 13.355], [0.425, 2.516, 13.306], [5.495, 9.726, 17.869], [9.591, 7.287, 15.695], [3.964, 4.7, 13.574], [10.486, 3.13, 17.397], [4.07, 10.102, 14.809], [3.3, 8.252, 14.856], [5.758, 7.916, 19.686], [8.216, 0.788, 15.641], [0.283, 0.483, 18.638], [7.021, 7.619, 14.783], [4.622, 6.919, 14.45], [2.148, 6.733, 17.713], [3.06, 9.204, 12.64], [9.719, 10.19, 16.365], [4.693, 3.723, 16.471], [8.114, 7.802, 18.365], [9.031, 3.177, 9.652], [1.765, 6.613, 15.604], [4.114, 0.594, 13.024], [9.113, 6.245, 17.425], [0.387, 2.457, 10.892], [6.122, 0.122, 12.536], [8.437, 2.473, 17.11], [5.608, 1.003, 19.797]]}, "structure_after_r2SCAN": {"cell_angstrom": [10.5, 10.5, 30.0], "elements": "O Si Si O O Si Si O O Si O O O O O O Si Si O O O O O Si O O O O O Si O O Si Si Si O O O O O Si O Si O O Si O Si O O O O O O Si Si Si O Si O Si O O O O O Si Si Si O O O O O O O Hf O O Hf Hf O Hf O Hf O O Hf O O O Hf O O Hf O Hf O O Hf O O O O Hf O O O Hf Hf O O O Hf O Hf O Hf O O O Hf O Hf O Hf O O O Hf O O Hf O O Hf O Hf O O O Hf O O O Sr O O O Sr Sr O Sr Zr O Zr O Zr O Sr O Zr O O O O Sr O Zr Zr O O O O", "tags": "011101101001001000001100111100000101100011010011010001100011010011011000122121121211212112122221111211222212211222212111211221121211122122112122111111111111111111111111111111", "positions_angstrom": [[3.617, 1.126, 7.26], [1.404, 1.303, 10.682], [7.575, 0.595, 12.169], [0.503, 10.465, 10.32], [2.63, 7.328, 5.433], [7.102, 5.99, 11.521], [4.65, 2.255, 15.614], [6.095, 4.151, 5.67], [7.266, 7.162, 12.517], [1.507, 3.139, 6.056], [9.418, 0.23, 5.887], [2.171, 8.28, 9.985], [2.141, 4.634, 5.817], [0.182, 6.115, 5.879], [6.542, 4.587, 12.199], [10.441, 2.784, 5.723], [6.279, 2.517, 5.86], [1.749, 6.162, 6.209], [7.219, 9.412, 6.738], [8.988, 1.961, 7.81], [2.682, 1.531, 9.669], [7.594, 2.251, 11.942], [2.459, 2.173, 5.159], [8.832, 9.543, 6.839], [4.833, 2.615, 12.235], [4.595, 8.198, 10.973], [9.526, 8.234, 10.344], [2.581, 6.791, 12.123], [9.32, 8.074, 6.443], [2.61, 7.685, 8.528], [4.846, 8.746, 6.2], [6.202, 2.205, 7.459], [6.778, 5.261, 6.66], [0.377, 7.471, 14.731], [9.443, 6.507, 6.815], [2.15, 1.205, 12.149], [8.37, 0.01, 10.855], [1.699, 2.822, 7.651], [9.465, 6.393, 8.446], [7.808, 2.2, 5.408], [1.117, 6.006, 12.222], [6.028, 6.164, 10.312], [3.26, 8.761, 5.976], [0.483, 6.032, 10.71], [5.09, 1.649, 5.144], [9.194, 1.832, 6.185], [6.266, 2.258, 15.368], [3.033, 8.188, 11.38], [9.324, 9.931, 8.338], [8.503, 5.674, 10.704], [3.969, 6.852, 8.842], [2.619, 8.9, 7.454], [6.53, 4.688, 8.16], [1.492, 4.594, 12.836], [6.225, 3.082, 11.64], [3.077, 2.262, 8.287], [6.088, 8.315, 7.106], [6.265, 6.781, 6.616], [9.638, 6.668, 10.049], [8.477, 0.516, 13.52], [3.602, 1.123, 5.629], [4.216, 1.378, 16.927], [8.343, 5.433, 6.316], [1.749, 6.509, 7.816], [6.263, 3.002, 10.01], [9.296, 9.11, 20.043], [5.746, 3.326, 8.537], [9.554, 9.824, 9.939], [5.199, 7.381, 9.734], [5.972, 8.356, 8.739], [3.092, 10.142, 5.126], [4.138, 3.494, 8.387], [8.215, 4.619, 18.557], [0.056, 7.954, 22.62], [0.105, 9.706, 24.575], [1.315, 6.213, 21.083], [1.471, 9.704, 23.1], [9.212, 2.084, 20.285], [3.826, 3.246, 20.269], [6.72, 2.697, 23.119], [0.432, 7.898, 20.307], [5.308, 0.952, 22.63], [9.041, 4.412, 20.358], [1.51, 2.664, 21.073], [9.311, 4.448, 24.211], [0.031, 5.082, 16.934], [8.164, 9.702, 24.64], [7.559, 7.87, 20.168], [3.249, 8.225, 16.792], [7.831, 4.447, 22.832], [7.388, 5.517, 16.172], [6.72, 6.198, 23.118], [2.906, 9.702, 24.635], [8.165, 6.201, 24.64], [1.47, 2.703, 23.098], [6.995, 9.705, 21.045], [4.034, 7.814, 20.629], [3.594, 2.14, 14.413], [1.774, 2.724, 17.382], [6.723, 9.699, 23.114], [3.821, 9.679, 21.159], [0.247, 4.216, 19.498], [5.35, 2.697, 24.591], [5.304, 4.447, 22.632], [1.47, 6.204, 23.1], [2.586, 7.954, 22.816], [9.247, 6.499, 20.355], [7.834, 7.949, 22.827], [9.31, 7.95, 24.21], [5.486, 4.514, 20.458], [6.78, 6.041, 20.966], [5.305, 7.943, 22.632], [8.164, 2.697, 24.644], [9.312, 0.951, 24.209], [5.35, 6.196, 24.591], [3.913, 1.044, 20.774], [0.054, 4.453, 22.619], [7.388, 1.007, 20.201], [1.143, 9.737, 20.99], [2.414, 7.78, 19.395], [0.107, 2.703, 24.576], [6.744, 3.833, 16.921], [6.813, 2.962, 20.98], [4.053, 4.451, 24.213], [5.349, 9.7, 24.582], [2.128, 4.556, 20.354], [3.923, 5.778, 20.79], [2.588, 0.952, 22.814], [0.182, 7.678, 18.126], [4.053, 7.95, 24.213], [7.716, 0.212, 18.434], [1.109, 8.916, 14.679], [0.573, 1.04, 20.262], [2.584, 4.456, 22.816], [0.106, 6.201, 24.577], [9.258, 9.558, 17.955], [0.059, 0.957, 22.618], [4.054, 0.95, 24.211], [-0.082, 2.244, 15.498], [5.562, 3.96, 18.538], [7.837, 0.95, 22.824], [3.556, 2.93, 18.138], [2.907, 2.703, 24.627], [2.907, 6.204, 24.632], [2.618, 1.138, 19.299], [1.575, 0.451, 16.21], [6.869, 9.894, 15.824], [2.712, 5.01, 18.435], [0.156, 6.87, 13.218], [0.24, 2.603, 13.164], [5.303, 9.753, 17.635], [9.472, 7.334, 15.548], [3.848, 4.701, 13.564], [10.313, 3.13, 17.223], [4.032, 10.12, 14.707], [3.199, 8.296, 14.666], [5.58, 7.987, 19.477], [8.081, 0.827, 15.498], [0.109, 0.551, 18.403], [6.912, 7.68, 14.681], [4.529, 6.948, 14.369], [2.032, 6.81, 17.524], [3.006, 9.278, 12.544], [9.595, 10.203, 16.153], [4.527, 3.776, 16.258], [7.945, 7.849, 18.151], [9.024, 3.295, 9.556], [1.638, 6.636, 15.447], [4.039, 0.661, 12.933], [8.972, 6.258, 17.254], [0.354, 2.503, 10.767], [6.024, 0.163, 12.385], [8.258, 2.527, 16.936], [5.449, 1.076, 19.575]]}, "run_times": ["melt and quench of 2 cells with the learned potential PET-MAD, 64 runs (174 atoms): 2,868 to 5,263 s each on 4 vCPUs (AMD EPYC, Intel Xeon).", "r²SCAN relaxation, 127 runs (174 atoms): 126 to 1,047 s each on 16 vCPUs (AMD EPYC, Intel Xeon).", "HSE06 single point, 4 runs (174 atoms): 421 to 773 s each on 16 vCPUs (AMD EPYC)."]}